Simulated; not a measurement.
{"formula": "BaAu2Ga6", "space_group": "P4/mmm", "property": "Mössbauer parameters", "of": {"nucleus": "197Au"}, "method": {"name": "r²SCAN", "program": "dft", "known_error": "Those of linear gold(I) were 11 to 38% too small, and those of square-planar gold(III) up to 1.9 mm/s off, most of all where the measured one is near zero."}, "notes": ["Spin–orbit coupling is left out, which can move the gradients at and beside Au. In our tests it moved some heavy elements' by next to nothing, and Bi's in Bi₂Se₃ by over half.", "The line was fitted to shifts from −1.47 to +2.45 mm/s, so one outside that range may be further off."], "structure": {"cell": {"a": 4.822, "c": 8.044}, "sites": [["Ba", "1a", 0, 0, 0], ["Au", "2h", 0.5, 0.5, 0.1718], ["Ga", "1b", 0, 0, 0.5], ["Ga", "1d", 0.5, 0.5, 0.5], ["Ga", "4i", 0, 0.5, 0.3211]], "relaxed_in": "r²SCAN", "starting_structure": "a calculated one from the Alexandria database"}, "values": {"sites": {"Au": {"isomer_shift_mm_per_s": null, "quadrupole_splitting_mm_per_s": -0.98, "Vzz_1e21_V_per_m2": -9.27, "asymmetry": 0, "Vzz_axis": "along c (along its bonds to Au and Ga)"}}}, "ground_state": {"method": "r²SCAN", "program": "dft", "energy_above_hull_meV_per_atom": 117, "magnetic_order": "none"}, "notes_on_the_results": {"notes": ["The parameters are for atoms at rest. Velocities are for the γ ray of 77.3 keV. The splitting has the sign of eQVzz, for the ground level's tabulated quadrupole moment Q of +547 mb (Stone, IAEA, INDC(NDS)-0833, 2021).", "At Au the isomer shift comes out as +3.33 mm/s.", "By Löwdin's projections in the DFT code, Au's d orbitals hold 9.57 electrons, and dxy + dx²−y² − (dxz + dyz)/2 − dz² is 0.00, with z along the axis of Vzz. These counts move charge from anions to cations, so they compare only between sites with like neighbours, and to about 0.03 electron. A positive imbalance makes Vzz more positive, but uneven p orbitals, which aren't counted, often outweigh it.", "The isomer shift is against a source in Pt, from the density at the nucleus by a straight line that is fitted to the measured shifts of 12 sites. It misses those by nearly a fifth of their range, so the shift isn't given as a value."]}, "run_times": {"this_property": ["r²SCAN single point with electric field gradients (9 atoms, 2,016 k-points): 29 s on 4 vCPUs (Intel Xeon).", "r²SCAN single point with electric field gradients on a coarser k-mesh as a check (9 atoms, 968 k-points): 30 s on 4 vCPUs (Intel Xeon).", "r²SCAN single point (9 atoms, 486 k-points): 53 s on 4 vCPUs (Intel Xeon).", "Together these used 7.5 vCPU-minutes."]}}